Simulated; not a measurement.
{"formula": "Ni3Zn", "space_group": "Pmmn", "property": "relaxed structure and formation energy", "method": {"name": "r²SCAN", "program": "dft", "known_error": "On magnetic metals in our tests, it missed measured formation enthalpies by 0.08 eV per atom and volumes by 2% on average. Its competing phases and elements may have used any of our builds. Put on one zero, their energies agreed within 0.13 meV per atom in nine of ten, but about one magnetic run in fifty ended in another state."}, "notes": ["A learned potential took the relaxation's first steps, and DFT finished it. No distortion of lower symmetry was looked for, except any that an order of spins or orbitals brings, so the crystal may be unstable against one.", "The hull is built from a list of measured and predicted phases of these elements, in the same method. Most of those were relaxed by a learned potential and then loosely by DFT, which in a few left the potential's cell as it was.", "In our tests the cohesive energies of 22 transition metals missed by 0.4 eV per atom on average, and a compound carries its elements' errors in proportion.", "The states at the Fermi level are averaged over about 0.1 eV.", "A label such as Ni1 counts that element's sites, in the structure's order.", "The formation energy is relative to ferromagnetic fcc Ni and hcp Zn.", "r²SCAN can give a metal moments that are too large, or that the real one lacks, and can choose the wrong order."], "values": {"formation_energy_eV_per_atom": -0.089, "energy_above_hull_meV_per_atom": 37, "cohesive_energy_eV_per_atom": 3.95, "band_gap_eV": 0.0, "states_at_fermi_level_per_eV_per_atom": 0.95, "unenhanced_sommerfeld_coefficient_mJ_per_K2_per_mol_of_atoms": 2.23, "density_g_per_cm3": 9.08, "volume_Å3_per_atom": 11.04, "magnetic_order": "ferromagnetic", "kind_of_order_is_decided_in_this_method": true, "net_moment_μB_per_formula_unit": 1.48, "dimensions_of_bonding": 3, "is_polar": false, "nearest_neighbours_Å": {"Ni–Ni": 2.46, "Ni–Zn": 2.48}, "neighbours": {"Ni1": "8 Ni (2 at 2.46, 4 at 2.49 and 2 at 2.51 Å) and 4 Zn (2 at 2.52 and 2 at 2.53 Å) [anticuboctahedron]", "Ni2": "8 Ni at 2.46 to 2.53 Å and 4 Zn (2 at 2.48 and 2 at 2.50 Å) [anticuboctahedron]", "Zn": "12 Ni at 2.48 to 2.53 Å [anticuboctahedron]"}, "shortest_distances_of_other_pairs_Å": {"Zn–Zn": 3.56}, "lowest_mixture_of_other_formulas": [{"formula": "NiZn", "space_group": "P4/mmm", "share_of_atoms": 0.5, "formation_energy_eV_per_atom": -0.254, "structure_is_from": "the Materials Project"}, {"formula": "Ni", "share_of_atoms": 0.5}], "energy_above_that_mixture_meV_per_atom": 37}, "structure": {"origin_choice": 2, "cell": {"a": 4.09, "b": 5.046, "c": 4.278}, "sites": [["Ni", "2a", 0.25, 0.25, 0.1771], ["Ni", "4e", 0.25, 0.501, 0.6696], ["Zn", "2b", 0.25, 0.75, 0.1696]], "relaxed_in": "r²SCAN", "before_relaxation": {"source": "a calculated one from the Open Quantum Materials Database", "space_group": "Pmmn", "origin_choice": 2, "cell": {"a": 4.129, "b": 5.081, "c": 4.337}, "sites": [["Ni", "2a", 0.25, 0.25, 0.1751], ["Ni", "4e", 0.25, 0.5011, 0.6662], ["Zn", "2b", 0.25, 0.75, 0.1665]]}}, "notes_on_the_results": {"notes": ["Another structure of this formula, one from the Materials Project in space group I4/mmm, lies 17 meV per atom below the crystal. That structure has a formation energy of −0.107 eV per atom and 11.0 Å³ per atom, and is listed with 4 atoms in its primitive cell. On its own mesh of k-points, that structure's gap is zero in r²SCAN."]}, "run_times": {"relaxation_and_ground_state": ["The learned potential PET-OMat, first guess at the structure, which DFT may not use (8 atoms): 11 s on 4 vCPUs (Intel Xeon).", "r²SCAN single point, 9 runs (8 atoms): from 13 s (360 k-points, light settings) to 49 s (360 k-points, spin-polarised, light settings) on 4 vCPUs (Intel Xeon), summing to 4.6 min.", "r²SCAN single point, 14 runs (spin-polarised): from 6 s (16 atoms, 180 k-points, light settings) to 39 s (16 atoms, 504 k-points) on 16 vCPUs, summing to 3.8 min.", "r²SCAN relaxation, 3 runs (spin-polarised): from 11 s (8 atoms, 420 k-points, 5 steps) to 37 s (16 atoms, 240 k-points, 5 steps) on 16 vCPUs (Intel Xeon), summing to 73 s.", "r²SCAN single point with band energies (8 atoms, 1,008 k-points, bands at 408 k-points, spin-polarised): 23 s on 16 vCPUs (Intel Xeon).", "Together these used 1.8 vCPU-hours."]}}